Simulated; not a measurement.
{"material": "amorphous Hf₆₄Mg₂₆Al₁₀ oxide", "family": "amorphous high-κ oxides", "design": {"base": "Hf", "second": "Al", "second_percent": 10, "third": "Mg", "third_percent": 26, "fourth": null, "fourth_percent": 0, "nitrogen": 0}, "nominal_atomic_percent": {"Al": 3.72, "Hf": 23.79, "Mg": 9.67, "O": 62.83}, "method": "One cell of this glass, which learned potentials quenched from the melt and DFT then relaxed. One cell's values scatter about the glass's. Springs kept the hot anions from pairing. So fast a quench leaves more disorder than a real glass has, and the composition may really crystallise or unmix. VASP then calculated the cells in r²SCAN+rVV10 at one k-point, without spin. A cell counts as relaxed if no force is over 0.15 eV/Å. A learned potential proposes how the ions follow a strain or a field, and directions in which it slides are pinned. That can leave one cell's modulus a fifth too high. The moduli are Voigt's averages, an upper bound. Neighbours are counted within 1.32 times the cation's usual distance to its three nearest anions, and their means are over the cations. The mean bond length averages each kind of bond's median. The formation energy is from the elements' crystals and molecules, whose runs had their own cutoff and k-meshes, with no correction. The electrons' responses are plain r²SCAN's. The spectrum is of independent electrons on a finer mesh, with the empty bands raised by HSE06's shift. Tauc's line is fitted where α is 30,000 to 200,000 per cm, and no gap is given where it ends well below the cells' lowest transitions. The index is at 633 nm, from ε∞ in a finite field, with that spectrum's dispersion.", "check_against_measurements": {"summary": "Against measurements on dense films and bulk glasses of oxides and oxynitrides, this method's mean error, and its root-mean-square error in a change, were: density 1% low and 5% (45 cases); Young's modulus 18% low and 21% (29 cases); index 1% high and 3% (34 cases); dielectric constant κ 3% low and 37% (76 cases); Tauc gap 13% low and 23% (31 cases, and 1 with no value). Over amorphous materials of all sorts, they were 1% high and 2% for 50 bond lengths, and 1% high and 13% for 53 coordination numbers. No formation energy or thermal conductivity was compared.", "properties": {"density": {"bar": "met", "least_change_taken_as_resolved": "12%"}, "Young's modulus": {"bar": "missed, with an error in a change of 21% (23% among films), against a bar of 11% and 64% for predicting no change", "least_change_taken_as_resolved": "26%"}, "refractive index": {"bar": "missed, with an error in a change of 4.1% among films, against a bar of 3.5% and 19% for predicting no change", "least_change_taken_as_resolved": "7%"}, "dielectric constant κ": {"bar": "missed, with an error in a change of 37% (45% among films), against a bar of 15% and 90% for predicting no change", "least_change_taken_as_resolved": "57%"}, "Tauc gap": {"bar": "missed, with an error in a change of 23%, against a bar of 9% and 39% for predicting no change", "least_change_taken_as_resolved": "26%"}, "mean bond length": {"bar": "missed, with an error in a change of 2.7% among films, against a bar of 2% and 22% for predicting no change", "least_change_taken_as_resolved": "4%"}, "mean coordination number": {"bar": "missed, with an error in a change of 13% (15% among films), against a bar of 10% and 69% for predicting no change", "least_change_taken_as_resolved": "17%"}}}, "atoms_in_the_cell": {"Al": 4, "Hf": 24, "Mg": 10, "O": 64}, "density_g_per_cm3": 7.612, "youngs_modulus_gpa": 146.59, "mean_coordination": 5.842, "mean_bond_length_angstrom": 2.059, "formation_energy_ev_per_atom": -3.516, "bulk_modulus_gpa": 113.977, "shear_modulus_gpa": 57.01, "failures": [], "structure_from_the_learned_potential": {"cubic_cell_side_angstrom": 10.748, "positions_angstrom": {"Al": [[4.386, 0.855, 8.615], [10.661, 4.478, 8.897], [8.08, 2.928, 2.87], [5.524, 10.529, 0.251]], "Hf": [[9.528, 1.895, 7.674], [7.02, 10.318, 7.807], [1.825, 10.716, 7.617], [2.492, 3.611, 7.683], [7.412, 8.222, 5.347], [3.836, 8.679, 6.333], [5.559, 2.907, 0.581], [2.441, 10.493, 4.002], [6.892, 7.695, 0.377], [0.305, 1.515, 1.501], [0.902, 3.187, 4.592], [8.668, 7.027, 8.471], [6.224, 0.243, 3.098], [0.88, 6.763, 0.828], [3.614, 5.845, 9.924], [8.833, 5.077, 0.875], [2.951, 6.566, 3.758], [10.09, 9.835, 9.625], [4.159, 2.888, 4.329], [6.129, 5.527, 3.169], [8.414, 5.002, 5.866], [10.73, 8.379, 5.869], [5.128, 5.636, 6.831], [9.538, 0.54, 4.771]], "Mg": [[2.869, 3.985, 1.697], [1.932, 9.353, 0.447], [7.705, 4.226, 8.735], [8.337, 1.81, 10.551], [10.634, 5.943, 3.907], [6.563, 2.227, 6.172], [3.247, 1.002, 1.294], [4.184, 8.619, 9.509], [1.557, 7.279, 8.318], [4.298, 8.724, 2.162]], "O": [[2.164, 5.3, 0.478], [0.113, 8.537, 0.264], [2.933, 1.707, 8.09], [3.31, 8.651, 4.305], [0.613, 10.136, 4.848], [5.135, 7.133, 10.468], [6.86, 2.991, 9.909], [10.334, 5.572, 10.314], [7.757, 4.106, 4.149], [10.593, 1.864, 3.406], [2.207, 7.627, 2.124], [0.594, 3.029, 8.004], [1.625, 5.294, 8.524], [4.25, 4.727, 3.484], [6.575, 1.029, 1.155], [6.725, 9.324, 3.907], [8.093, 1.252, 3.443], [1.348, 10.345, 9.563], [5.762, 1.136, 7.606], [10.44, 7.927, 8.052], [10.527, 10.715, 7.654], [2.398, 7.583, 10.055], [7.757, 5.881, 10.049], [4.089, 7.205, 7.986], [8.418, 8.434, 9.978], [8.149, 0.751, 6.302], [1.08, 7.158, 4.78], [1.58, 10.737, 1.979], [8.074, 3.261, 6.971], [2.442, 1.827, 4.044], [6.654, 6.298, 4.996], [9.183, 6.896, 5.461], [8.437, 0.522, 8.943], [5.274, 3.838, 5.917], [9.386, 3.19, 9.405], [4.265, 2.505, 2.232], [9.232, 3.109, 1.488], [3.106, 10.672, 5.897], [5.805, 9.098, 6.405], [10.205, 4.464, 5.07], [1.628, 4.78, 3.374], [7.463, 6.434, 1.846], [3.857, 9.754, 0.455], [9.111, 9.314, 4.947], [3.704, 9.987, 8.228], [4.23, 10.638, 2.852], [1.835, 2.474, 0.882], [8.013, 8.564, 7.32], [1.796, 8.696, 6.962], [6.839, 3.873, 1.909], [2.555, 3.68, 5.748], [7.06, 5.834, 7.483], [4.494, 4.519, 0.395], [9.83, 0.527, 0.295], [10.573, 1.891, 5.887], [4.197, 4.57, 8.343], [10.103, 6.071, 2.062], [4.558, 1.282, 10.34], [6.009, 9.772, 9.476], [9.527, 5.306, 7.765], [5.672, 1.6, 4.516], [3.908, 6.618, 5.579], [4.831, 6.979, 2.779], [6.218, 9.278, 1.39]]}}, "structure_relaxed_by_dft": {"cubic_cell_side_angstrom": 10.727, "positions_angstrom": {"Al": [[4.382, 0.834, 8.601], [10.645, 4.478, 8.879], [8.082, 2.908, 2.865], [5.506, 10.514, 0.254]], "Hf": [[9.509, 1.899, 7.67], [7.01, 10.302, 7.776], [1.803, 10.712, 7.578], [2.495, 3.595, 7.689], [7.399, 8.197, 5.34], [3.825, 8.675, 6.315], [5.54, 2.91, 0.572], [2.43, 10.469, 3.975], [6.88, 7.669, 0.402], [0.282, 1.528, 1.49], [0.905, 3.175, 4.594], [8.654, 7.004, 8.474], [6.224, 0.229, 3.078], [0.871, 6.749, 0.828], [3.61, 5.844, 9.904], [8.813, 5.047, 0.871], [2.952, 6.554, 3.752], [10.065, 9.802, 9.591], [4.153, 2.871, 4.321], [6.123, 5.501, 3.165], [8.404, 4.991, 5.855], [10.699, 8.374, 5.875], [5.121, 5.636, 6.811], [9.527, 0.54, 4.774]], "Mg": [[2.862, 3.986, 1.698], [1.915, 9.34, 0.444], [7.68, 4.221, 8.717], [8.307, 1.785, 10.53], [10.624, 5.936, 3.918], [6.549, 2.22, 6.158], [3.227, 1.014, 1.292], [4.169, 8.612, 9.49], [1.564, 7.273, 8.298], [4.291, 8.704, 2.163]], "O": [[2.146, 5.276, 0.455], [0.099, 8.517, 0.269], [2.931, 1.696, 8.084], [3.326, 8.645, 4.275], [0.615, 10.124, 4.852], [5.126, 7.141, 10.449], [6.84, 2.976, 9.875], [10.293, 5.598, 10.27], [7.765, 4.096, 4.131], [10.564, 1.874, 3.407], [2.211, 7.612, 2.116], [0.592, 3.01, 8.008], [1.616, 5.288, 8.498], [4.243, 4.719, 3.49], [6.569, 1.03, 1.14], [6.693, 9.285, 3.903], [8.082, 1.229, 3.429], [1.335, 10.32, 9.526], [5.745, 1.135, 7.578], [10.425, 7.915, 8.062], [10.483, 10.658, 7.608], [2.389, 7.574, 10.042], [7.724, 5.863, 10.043], [4.067, 7.188, 7.973], [8.379, 8.426, 9.967], [8.13, 0.757, 6.289], [1.09, 7.163, 4.778], [1.559, 10.718, 1.977], [8.061, 3.253, 6.959], [2.433, 1.821, 4.016], [6.637, 6.274, 4.999], [9.17, 6.885, 5.453], [8.428, 0.528, 8.922], [5.286, 3.839, 5.9], [9.362, 3.197, 9.402], [4.255, 2.51, 2.224], [9.233, 3.079, 1.477], [3.101, 10.663, 5.87], [5.802, 9.079, 6.401], [10.198, 4.46, 5.09], [1.631, 4.776, 3.381], [7.467, 6.41, 1.861], [3.842, 9.733, 0.452], [9.088, 9.301, 4.936], [3.682, 9.959, 8.191], [4.222, 10.635, 2.829], [1.826, 2.475, 0.877], [8.016, 8.548, 7.309], [1.794, 8.687, 6.943], [6.844, 3.848, 1.901], [2.567, 3.635, 5.755], [7.046, 5.839, 7.478], [4.505, 4.549, 0.421], [9.81, 0.513, 0.298], [10.583, 1.88, 5.895], [4.196, 4.561, 8.331], [10.1, 6.012, 2.061], [4.533, 1.288, 10.326], [5.974, 9.797, 9.439], [9.507, 5.289, 7.747], [5.671, 1.593, 4.496], [3.902, 6.62, 5.565], [4.843, 6.963, 2.767], [6.205, 9.268, 1.394]]}}, "run_times": ["melt and quench on the learned potential PET-MAD-S 1.6 (with VASP's single points, to correct its pressure), 6 runs (100 to 102 atoms): 6,780 to 11,812 s each on 4 vCPUs (AMD EPYC).", "r²SCAN+rVV10 relaxation in VASP, 6 runs (100 to 102 atoms): 497 to 596 s each on 16 vCPUs (AMD EPYC).", "r²SCAN response to a field in VASP, 4 runs (100 to 102 atoms): 1,142 to 1,941 s each on 16 vCPUs (AMD EPYC).", "r²SCAN+rVV10 force constants in VASP, 4 runs (100 to 102 atoms): 482 to 960 s each on 16 vCPUs (AMD EPYC).", "r²SCAN+rVV10 elastic constants in VASP, 6 runs (100 to 102 atoms): 1,201 to 1,648 s each on 16 vCPUs (AMD EPYC).", "HSE06 levels in VASP, 4 runs (100 to 102 atoms): 208 to 283 s each on 16 vCPUs (AMD EPYC).", "r²SCAN optical spectrum in VASP, 4 runs (100 to 102 atoms): 559 to 1,010 s each on 16 vCPUs (AMD EPYC)."]}